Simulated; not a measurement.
{"formula": "VMnCoIr", "space_group": "Pmmm", "property": "optical response and colour of a metal", "method": {"name": "r²SCAN", "program": "dft", "known_error": "In our tests on 21 metals, its reflectance near 633 nm missed the measured one by 4 percentage points in the median, but by 19 to 28 in copper, TiN and AuAl₂, and in an earlier test by 38 in VN."}, "notes": ["The spectrum is that of independent particles, without local fields or spin–orbit coupling. The free electrons' damping isn't calculated, but taken as 0.1 eV. The transitions between bands are smeared by 0.1 eV, and their lifetimes, which would smooth peaks and dips, are left out.", "A reflectance is a flat surface's at normal incidence, and the colour is that of its mirror reflection in daylight. They and ε are means over polarisations. The film is free-standing and has that mean ε, and the sunlight is AM1.5G. The sphere is far smaller than the wavelength, and a value for a range is a mean over photon energy.", "These are the figures of the magnetic order that is given, and can change much with that order. The plasma energy and colour can be far off if the moments are false.", "The lowest plasmon is taken as the first energy at which ε₁ rises through zero with an ε₂ under 2, or under 5 if that zero is sharp. The strongest peak of energy loss can lie far higher. Over 8 eV ε₁ often grazes zero, so the plasmon can be many eV wide, and another zero could have counted. Its energy hasn't been tested against measurement.", "The remaining notes are on the crystal's structure and ground state.", "r²SCAN puts the magnetic metals Cr, Fe and Co too low in energy beside many of their compounds, so one that has been made can seem unstable, most of all where that element is among its competing phases.", "r²SCAN can give a metal moments that are too large, or that the real one lacks, and can choose the wrong order."], "caution": "The crystal's structure or ground state is in some doubt; see the notes after the results.", "values": {"unscreened_plasma_energy_of_free_electrons_eV": 4.14, "least_unscreened_plasma_energy_over_polarisations_eV": 3.53, "polarisation_of_plasmon_and_onset": "along a", "lowest_plasmon_eV": 14.62, "interband_onset_eV": null, "reflectance_percent": {"450 nm": 57, "550 nm": 59, "633 nm": 55, "650 nm": 55}, "permittivity_at_633_nm": {"ε1": 11, "ε2": 29}, "interband_ε2": {"0.5 eV": 57, "0.75 eV": 49, "1 eV": 39, "1.25 eV": 28, "1.5 eV": 25, "2 eV": 29, "3 eV": 24, "5 eV": 9.7}, "colour_CIELAB": {"L*": 81, "a*": -2, "b*": 0, "C*": 2}, "sunlight_absorbed_by_an_opaque_piece_percent": 41, "daylight_through_a_10_nm_film_percent": 14, "width_of_hyperbolic_range_eV": 0.0, "absorption_of_a_small_sphere_in_water_um2_per_um3": {"400 to 700 nm": 9.1, "700 to 1350 nm": 4.3}, "mean_interband_ε2_from_800_to_2500_nm": 39}, "structure": {"cell": {"a": 2.979, "b": 4.14, "c": 4.24}, "sites": [["V", "1a", 0, 0, 0], ["Mn", "1g", 0, 0.5, 0.5], ["Co", "1d", 0.5, 0, 0.5], ["Ir", "1f", 0.5, 0.5, 0]], "relaxed_in": "r²SCAN", "starting_structure": "a calculated one from the Alexandria database"}, "ground_state": {"method": "r²SCAN", "program": "dft", "energy_above_hull_meV_per_atom": 62, "magnetic_order": "ferromagnetic"}, "notes_on_the_results": {"notes": ["The free electrons' plasma energy is 4.14 eV (4.4 along a, 4.4 along b and 3.5 along c). The plasmon is given for light polarised along a, where the crystal conducts best. That polarisation's ε₁ first rises through zero at 1.19 eV, but with an ε₂ of 30 that is too damped to count as a plasmon. The lowest zero that is sharp, or has little loss, is the plasmon at 14.62 eV.", "Up to 8 eV, the mean ε₂ of the transitions between bands has a local peak of 32 at 2.2 eV. For light polarised along a, the ε₂ of the transitions between bands is already over 1 at 0.3 eV, the lowest energy that is looked at, so no onset is given. A clear window, in which it stays under 1 just above the plasmon, is looked for only where the plasmon lies under 5 eV.", "At 633 nm, depending on the polarisation, it reflects 57% along a, 54% along b and 55% along c, a contrast of 2 points by the unrounded values.", "The absorption of a small sphere of it in water has no strong, clear peak between 0.5 and 5 eV, but rises to 52 μm² per μm³ by 5 eV. The sphere's plasmon needs ε₁ near −3.5 and a small ε₂.", "From 0.78 eV to 1.25 eV, ε₁ is negative for one polarisation and positive for another, and that is the widest of several such stretches. But to count as hyperbolic it has to be larger in size than ε₂ in both, and no such range is 0.05 eV wide. Within that stretch it comes nearest at 0.88 eV, where ε is −7.6 + 48i along a, −3.3 + 40i along b and 4.5 + 45i along c.", "The remaining notes are on the crystal's structure and ground state.", "The crystal's relaxation moved far from the starting structure."]}, "run_times": {"this_property": ["r²SCAN single point with independent-particle optics (4 atoms, 3,872 k-points, 1,936-point k-mesh for the optics, 75 bands, k·p interpolation between the k-points, spin-polarised): 63 s on 16 vCPUs (AMD EPYC)."]}}